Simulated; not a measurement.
{"formula": "C4N4S4Cl2", "space_group": "Pbca", "property": "relaxed structure and formation energy", "method": {"name": "r²SCAN+rVV10", "program": "dft", "known_error": "On crystals of molecules or chains in our tests, it missed measured formation enthalpies by 0.07 eV per atom and volumes by 3% on average. Its competing phases and elements may have used any of our builds. Put on one zero, their energies agreed within 0.13 meV per atom in nine of ten, but about one magnetic run in fifty ended in another state."}, "notes": ["A learned potential took the relaxation's first steps, and DFT finished it. No distortion of lower symmetry was looked for, except any that an order of spins or orbitals brings, so the crystal may be unstable against one.", "The hull is built from a list of measured and predicted phases of these elements, in the same method. Most of those were relaxed by a learned potential and then loosely by DFT, which in a few left the potential's cell as it was.", "The cohesive energy is relative to free atoms, and not to free molecules.", "A label such as C1 counts that element's sites, in the structure's order.", "The formation energy is relative to graphite, N₂ molecules, orthorhombic S₈ and Cl₂ molecules.", "Our list of phases has no other structure of this formula, so none was compared."], "caution": "Some of these results are doubtful; see the notes after them.", "values": {"formation_energy_eV_per_atom": 0.218, "energy_above_hull_meV_per_atom": 308, "cohesive_energy_eV_per_atom": 4.42, "band_gap_eV": 1.21, "gap_is_direct": true, "least_direct_gap_eV": 1.21, "density_g_per_cm3": 2.13, "volume_Å3_per_atom": 16.86, "magnetic_order": "none", "dimensions_of_bonding": 0, "is_polar": false, "nearest_neighbours_Å": {"C–N": 1.29, "N–S": 1.63, "C–Cl": 1.71, "C–S": 1.75}, "neighbours": {"C1": "1 N at 1.29 Å, 1 C at 1.44 Å (N–C–C 122°) and 1 Cl at 1.71 Å", "C2": "1 N at 1.30 Å, 1 C at 1.44 Å (N–C–C 124°) and 1 S at 1.75 Å", "N1": "1 C at 1.29 Å and 1 S at 1.63 Å (C–N–S 116°)", "N2": "1 C at 1.30 Å and 1 N at 1.36 Å (C–N–N 113°)", "S1": "1 N at 1.63 Å and 1 S at 2.09 Å (N–S–S 98°)", "S2": "1 C at 1.75 Å and 1 S at 2.09 Å (C–S–S 92°)", "Cl": "1 C at 1.71 Å"}, "lowest_mixture_of_other_formulas": [{"formula": "N2", "space_group": "P4_2/mnm", "share_of_atoms": 0.286, "formation_energy_eV_per_atom": -0.047, "structure_is_from": "the Materials Project"}, {"formula": "S2Cl2", "space_group": "Fdd2", "share_of_atoms": 0.286, "formation_energy_eV_per_atom": -0.269, "structure_is_from": "the Materials Project"}, {"formula": "C", "share_of_atoms": 0.286}, {"formula": "S", "share_of_atoms": 0.143}], "energy_above_that_mixture_meV_per_atom": 308}, "measured": ["The calculation began from the structure of COD 4319732 (doi:10.1021/ic0010095).", "Measured: volume 17.42 Å³/atom (293 K, diffraction)."], "structure": {"cell": {"a": 5.105, "b": 13.206, "c": 14.002}, "sites": [["C", "8c", 0.0642, 0.0294, 0.1399], ["C", "8c", 0.2201, 0.55, 0.0762], ["N", "8c", 0.0552, 0.601, 0.3155], ["N", "8c", 0.0969, 0.0193, 0.5278], ["S", "8c", 0.053, 0.2153, 0.1652], ["S", "8c", 0.146, 0.6794, 0.0695], ["Cl", "8c", 0.0391, 0.093, 0.8447]], "relaxed_in": "r²SCAN+rVV10", "before_relaxation": {"source": "a measured one from the Crystallography Open Database", "space_group": "Pbca", "cell": {"a": 5.147, "b": 13.343, "c": 14.203}, "sites": [["C", "8c", 0.0682, 0.0273, 0.1394], ["C", "8c", 0.2174, 0.5487, 0.0754], ["N", "8c", 0.0517, 0.5964, 0.3173], ["N", "8c", 0.0963, 0.0202, 0.528], ["S", "8c", 0.0528, 0.2111, 0.1631], ["S", "8c", 0.1499, 0.6763, 0.0688], ["Cl", "8c", 0.0275, 0.0948, 0.8449]]}}, "notes_on_the_results": {"notes": ["The strongest bonds, judged by their lengths, form separate C₄N₄S₄Cl₂ groups, and the shortest contact between those is N–N at 3.14 Å.", "The relaxed crystal is itself among the listed phases, and the Materials Project or the COD lists a sample in its space group.", "No moments survive from a start with parallel spins.", "The band gap is direct, at a point near k = (0.19, 0, 0). Here k is in the reciprocal axes of the conventional cell.", "In our tests on crystals of molecules, so narrow a gap in r²SCAN+rVV10 was typically 25 to 40% narrower than HSE06's, which may itself be too narrow."]}, "run_times": {"relaxation_and_ground_state": ["The learned potential PET-MAD, first guess at the structure, which DFT may not use (56 atoms): 19 s on 4 vCPUs (AMD EPYC).", "r²SCAN+rVV10 single point (56 atoms, 12 k-points, spin-polarised): 32 s on 16 vCPUs (Intel Xeon).", "r²SCAN+rVV10 relaxation, 2 runs (56 atoms): 47 s (40 k-points, 2 steps) and 51 s (12 k-points, 11 steps) on 16 vCPUs (Intel Xeon).", "r²SCAN+rVV10 single point with band energies, 3 runs (56 atoms, 12 k-points): from 15 s (bands at 8 k-points) to 69 s (bands at 57 k-points) on 16 vCPUs (Intel Xeon), summing to 1.7 min.", "Together these used 63 vCPU-minutes."]}}